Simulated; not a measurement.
{"formula": "AgMg2GaTe4", "space_group": "I-42m", "property": "point defect", "of": {"defect": "Ag vacancy"}, "method": {"name": "DD-RSH-CAM supercell at one k-point, with the atoms held where r²SCAN+rVV10 left them after a search in PBEsol, and corrected for its size", "program": "VASP 6.6.1, with our DFT code for the band gap and the permittivities, and pydefect 0.10.1 for the correction", "known_error": "This sort of defect wasn't checked systematically, but donors' levels deeper than 0.1 eV were 0.4 eV from measured ones on average, and anion vacancies' 0.2 eV."}, "notes": ["Charges from +1 to −1 were calculated, in a supercell of 48 atoms whose images lie 11.9 Å apart. There, at one mean-value k-point, away from Γ, VASP relaxed eight defect structures with PBEsol, and then, with r²SCAN+rVV10, the best at each charge that the defect held. A relaxation stops, often at its first step in the second functional, once it is predicted to gain under 4 meV more in the first or 8 meV in the second, and that gain is counted. One that runs out of steps may have up to 50 meV left. The size correction (after Kumagai and Oba) uses a static permittivity of 8.9.", "The remaining notes are on the crystal's structure and ground state.", "r²SCAN+rVV10 puts Cu's and Ag's filled d levels too high, so such a compound's gap is typically 0.6 to 1.1 eV too narrow, and can close.", "With spin–orbit coupling a gap in r²SCAN+rVV10 is usually too narrow, so it needn't be nearer the real one than the gap without."], "caution": "Some of these results are doubtful; see the notes after them.", "values": {"stable_charges": null, "transition_levels": null}, "structure": {"cell": {"a": 6.403, "c": 12.398}, "sites": [["Ag", "2a", 0, 0, 0], ["Mg", "4d", 0, 0.5, 0.25], ["Ga", "2b", 0, 0, 0.5], ["Te", "8i", 0.2383, 0.2383, 0.3792]], "relaxed_in": "r²SCAN+rVV10", "starting_structure": "a calculated one from the Alexandria database"}, "ground_state": {"method": "r²SCAN+rVV10", "program": "our DFT code", "energy_above_hull_meV_per_atom": 15, "magnetic_order": "none"}, "notes_on_the_results": {"notes": ["VASP then ran DD-RSH-CAM on two of the defect's structures and on the perfect cell, with the atoms held. Those are the states that were stable in r²SCAN or might become so, and the hybrid hasn't tested any other charge. The valence-band top is the perfect cell's highest level, moved by r²SCAN's step from its k-point to the true top, and the gap of 2.7 eV is DD-RSH-CAM's by our DFT code. These values leave out spin–orbit coupling, which narrows the ground state's gap by 0.20 eV. DD-RSH-CAM's share of exact exchange falls from 100% at short range to 15% at long range, which is the inverse of the crystal's electronic permittivity, and is half way between at 0.4 Å.", "Its levels in DD-RSH-CAM aren't settled, since at a charge of 0 a carrier has a wide orbital, which in so small a cell gains up to 0.2 eV too much by exchange with itself.", "Counting from the valence-band top, the study from r²SCAN+rVV10's energies, in HSE06's gap of 2.2 eV, has (0/−1) at 0.24 eV. That puts (0/−1) 1.94 eV below HSE06's conduction-band bottom. That study's energy at a charge of 0 isn't plain r²SCAN's, whose self-interaction tends to spread a carrier. The trapped hole's energy is taken from its orbital, as calculated in the same structure without that carrier.", "These further numbers aren't settled. By DD-RSH-CAM's own states, at 0 and −1, (0/−1) lies 0.27 eV above the valence-band top. The energy of so spread a hole depends on the cell. At its one k-point, the perfect crystal's highest filled level lies 0.17 eV below the valence-band top, and the hole gains up to 0.23 eV by exchange with itself."]}, "run_times": {"this_property": ["Our DFT code, r²SCAN DFPT permittivity and Born charges with their ground state (8 atoms, 75 k-points, 7×7×7 k-mesh for the density and further k-points of its own for the field's response): 56 s on 16 vCPUs (AMD EPYC).", "Our DFT code, RPA@r²SCAN dielectric matrix at one q-point with its ground state (8 atoms, 4 k-points, 1,060 empty bands, 150 eV screening cutoff): 31 s on 16 vCPUs (AMD EPYC).", "Our DFT code, DD-RSH-CAM single point (8 atoms, 75 k-points): 56 s on 16 vCPUs (AMD EPYC).", "Our DFT code, DD-RSH-CAM's screened stand-in single point with band energies (8 atoms, 75 k-points, bands at 2 k-points): 92 s on 16 vCPUs (AMD EPYC).", "Our DFT code, r²SCAN single point, 2 runs (8 atoms): 10 s (36 k-points) and 12 s (147 k-points) on 4 vCPUs (AMD EPYC).", "Our DFT code, r²SCAN single point with band energies, 3 runs (8 atoms): from 8 s (36 k-points, bands at 3 k-points) to 14 s (36 k-points, bands at 39 k-points) on 4 vCPUs (AMD EPYC), summing to 35 s.", "Our DFT code, HSE06 single point with band energies (8 atoms, 75 k-points, bands at 2 k-points): 93 s on 16 vCPUs (AMD EPYC).", "Our DFT code, r²SCAN DFPT Γ-point phonons, permittivity and Born charges with their ground state (8 atoms, 75 k-points, 7×7×7 k-mesh for the density and further k-points of its own for the field's response): 78 s on 16 vCPUs (AMD EPYC).", "pydefect, finite-size charge corrections, 12 runs: 2 to 3 s each on 4 vCPUs, summing to 27 s.", "Its runs, timed or not, include those on the perfect crystal, and the semilocal search for the defect's structures."]}}